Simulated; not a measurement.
{"formula": "MgZn7Se8", "space_group": "F-43m", "property": "point defect", "of": {"defect": "Ta on Mg's site"}, "method": {"name": "r²SCAN supercell at one k-point, searched from several starting structures in PBEsol, corrected for its size, and set against HSE06's band edges, with the energies of the states that are stable or nearly so from a larger supercell of 128 atoms", "program": "VASP 6.6.1, with our DFT code for the band edges and the permittivity, and pydefect 0.10.1 for the correction", "known_error": "Twenty-nine levels of Ti to Cu, nearly all in tetrahedral semiconductors, were 0.2 eV from measured ones on average, but both in gaps of over 3.5 eV were 0.8 too high; formation energies were 0.5 eV off for Schottky and Frenkel pairs, nearly all in halides, and a like calculation of neutral oxygen vacancies was 0.8 eV off; those tests had no larger supercell and no 4d or 5d guest."}, "notes": ["Spin–orbit coupling is left out, though it is strong in the 5d shell of Ta, so any level or spin that involves that shell is less sure.", "The remaining notes are on the crystal's structure and ground state.", "The gap in r²SCAN is typically 20 to 30% too narrow, by our tests."], "caution": "Some of these results are doubtful; see the notes after them.", "values": {"host_band_gap_eV": 2.49, "stable_charges": [3, 2, 1, 0], "further_charges_may_be_stable": true, "transition_levels": [{"charges": "+3/+2", "above_valence_band_eV": 0.59, "below_conduction_band_eV": 1.9}, {"charges": "+2/+1", "above_valence_band_eV": 1.0, "below_conduction_band_eV": 1.49}, {"charges": "+1/0", "above_valence_band_eV": null, "below_conduction_band_eV": null}], "formation_energy_with_fermi_level_at_valence_band_top_eV": {"+3": -0.98, "+2": -0.39, "+1": 0.62, "0": null}, "formation_energy_with_fermi_level_in_mid_gap_eV": 1.87, "growth_for_these_energies": {"favours_the_defect": "most", "chemical_potentials_from_elements_at_0_K_eV": {"Ta": -0.06, "Mg": -1.48}, "in_equilibrium_with": ["the phases into which the crystal would decompose, in its place", "solid MgSe from the Materials Project", "solid ZnSe from the Materials Project", "solid Ta₆Zn₇ from the Materials Project", "solid MgTa₄Se₈ (structure by analogy)"]}, "unpaired_electrons": {"+3": 0, "+2": 1, "+1": 2}, "capture_of_a_carrier": {"charge_before": 2, "captures": "electron", "zero_phonon_line_eV": 1.48, "relaxation_energy_eV": 0.25, "mean_phonon_energy_meV": 25, "huang_rhys_factor": 10.0, "classical_barrier_to_nonradiative_capture_eV": 1.5, "emission_peak_if_radiative_eV": 1.23, "emission_width_at_300_K_eV": 0.28}}, "structure": {"cell": {"a": 11.402}, "sites": [["Mg", "4a", 0, 0, 0], ["Zn", "4b", 0.5, 0.5, 0.5], ["Zn", "24g", 0, 0.25, 0.25], ["Se", "16e", 0.128, 0.128, 0.128], ["Se", "16e", 0.6251, 0.6251, 0.6251]], "relaxed_in": "r²SCAN", "starting_structure": "an ordered model of a disordered alloy, made by putting other elements into a structure from the Materials Project or the Crystallography Open Database and relaxing it with the learned potential PET-OMat"}, "ground_state": {"method": "r²SCAN", "program": "our DFT code", "energy_above_hull_meV_per_atom": 9, "magnetic_order": "none"}, "notes_on_the_results": {"notes": ["Charges from +3 to −3 were calculated, in a supercell of 64 atoms whose images lie 11.4 Å apart. There, at one mean-value k-point, away from Γ, VASP relaxed 31 defect structures with PBEsol, and then, with r²SCAN, the best at each charge that the defect held. A relaxation stops, often at its first step in the second functional, once it is predicted to gain under 4 meV more in the first or 8 meV in the second, and that gain is counted. One that runs out of steps may have up to 50 meV left. The size correction (after Kumagai and Oba) uses a static permittivity of 9.1.", "Aligned by the mean electrostatic potential, HSE06's valence-band top lies 0.33 eV below r²SCAN's, and its conduction-band bottom 0.20 eV above r²SCAN's, whose gap is 1.95 eV with the supercell's settings. Unless it is said below, a deep level stays put while those edges move, so its depth changes by that edge's shift.", "With r²SCAN, VASP also relaxed the states that are stable or nearly so in a larger supercell, of 128 atoms whose images lie 16.1 Å apart, and corrected them likewise. That changed their energies by +0.16 eV at +3, +0.08 eV at +2, +0.03 eV at +1 and +0.08 eV at 0. The results include those changes, while the structures, the relaxation that follows a capture and any other state's energy are the first cell's. Counting from the valence-band top, the first cell alone gave (+3/+2) at 0.68 eV; (+2/+1) at 1.05 eV; (+1/0) not settled.", "The level (+1/0) isn't given: a further electron may well be held like the one before it, but this method can't show how deeply. It isn't known whether the defect can turn negative.", "At a charge of +3, it has 4 Se at 2.42 Å, where Mg had 4 Se at 2.53 Å. At a charge of +2, with one unpaired electron and 85% of the atoms' spin on one Ta, it has 4 Se at 2.47 Å, where Mg had 4 Se at 2.53 Å. At a charge of +1, with two unpaired electrons and 85% of the atoms' spin on one Ta, it has 4 Se at 2.50 Å, where Mg had 4 Se at 2.53 Å.", "These energies put the crystal 9 meV per atom above its competing phases of other formulas, which is within the functional's error, so it is taken as level with them, which narrows the chemical potentials' range or fixes them.", "At a charge of +2 the defect can capture an electron from the conduction-band bottom, which frees 1.48 eV. The atoms then move, by 1.7 amu^½ Å in mass-weighted distance, and give 0.25 eV to phonons, so the emission peaks at 1.23 eV. Of that relaxation, 0.07 eV is the correction for the cell's size, mostly for the ions' polarisation beyond it. The motion and its forces are only those within the cell. By the forces that set off that motion, the phonons' mean energy is 25 meV, and so the Huang–Rhys factor is 10.0. That makes the band 0.19 eV wide at half its height in the cold, and 0.28 eV at 300 K. The two states' parabolas cross 1.5 eV up, which is the classical barrier to capture without light. Any error in HSE06's gap passes into these energies. Stiff modes rule the phonons' mean energy, so the Huang–Rhys factor is a lower bound. This isn't the light of a transition within Ta's own d or f shells, which wasn't calculated. In our tests in GaN, this method's emission peaks were 0.15 to 0.9 eV too low.", "Where Ta has a partly filled d or f shell, its levels are less sure, since r²SCAN misplaces such a shell. At a charge of −1 a state with two unpaired electrons lay lowest in PBEsol, but had some of its charge in a band. So the one that was kept, with no unpaired electrons, may be an excited state, and that charge more stable than it seems.", "These further numbers aren't settled. By r²SCAN's own states, at +3, +2, +1, 0, −1, −2 and −3, (+1/0) lies 0.13 eV inside the conduction band.", "These numbers aren't settled, and are only for information. With the Fermi level at the valence-band top, the formation energy came out at 3.09 eV or less at a charge of 0. A bound isn't a run's energy, but that of the next charge with a weakly bound carrier added.", "With the Fermi level at the valence-band top, the formation energy is 6.67 eV at a charge of −1, 9.11 eV at −2 and 12.14 eV at −3. By these runs those charges are never stable, and in a larger cell the defect may not keep them.", "With the Fermi level less than 0.33 eV above the valence-band top its energy is below zero, so it would form until it had pushed the Fermi level back.", "The size correction reaches 1.5 eV in the first supercell, so the energy at a charge of +3 is less sure. Each charge's spin was chosen at a k-point that splits degenerate levels, and in PBEsol unless another came close there, so a higher one may be the true one. Only the nearest neighbours are listed, so longer bonds may be left out. HSE06 often makes so wide a gap too narrow, by a few tenths of an eV or, in the widest, by over 2 eV, so levels may lie further from one edge or both than is given, and one just inside the true gap may be missed. The edges' error also passes into the formation energies of charged states, and of those with a shallow or localised carrier.", "The functionals r²SCAN, HSE06 and DD-RSH-CAM agree that this defect can turn positive (a donor level), and that it is stable at a charge of +3, +2, +1 and 0. A level counts here however deep it is, and needn't dope the crystal. Further charges may be stable in r²SCAN and HSE06. Of the levels that can be compared, (+3/+2) differs most: r²SCAN, HSE06 and DD-RSH-CAM put it 24%, 16% and 15% of the way up their gaps, and differ by 9% of the gap. Levels that aren't settled in r²SCAN, HSE06 or DD-RSH-CAM are left out of this comparison, and the functionals may differ more on those. These results aren't independent: each hybrid starts from r²SCAN's structures and spins and tries no other charge, and r²SCAN takes HSE06's band edges.", "Across a series of dopants on Mg's site in this crystal, r²SCAN and HSE06 agree on the trend of the levels that both give as values. Among 6 dopants, 12 pairs of those levels have the same charges and lie at least 5% of the gap apart in some functional, and both put 12 of these pairs in the same order. That leaves out any level that one of them doesn't settle, on which they may agree less. On whether a dopant can turn positive, negative, both or neither anywhere in the gap, they agree for 6 of the 6 whose stable charges both give. DD-RSH-CAM has too few of those levels to be compared."]}, "run_times": {"this_property": ["Our DFT code, r²SCAN single point (16 atoms, 3×3×3 k-mesh): 11 s on 4 vCPUs (AMD EPYC).", "Our DFT code, HSE06 single point with band energies (16 atoms, 3×3×3 k-mesh, bands at 1 k-point): 47 s on 16 vCPUs (AMD EPYC).", "Our DFT code, r²SCAN single point with band energies (16 atoms, 4×4×4 k-mesh, bands at 4 k-points): 15 s on 4 vCPUs (AMD EPYC).", "Our DFT code, r²SCAN DFPT Γ-point phonons, permittivity and Born charges with their ground state (16 atoms, 4×4×4 k-mesh, further k-points of its own for the field's response): 81 s on 16 vCPUs (AMD EPYC).", "pydefect, finite-size charge corrections, 38 runs: 1 to 3 s each on 4 vCPUs, summing to 89 s.", "Its runs, timed or not, include those on the perfect crystal, and any on an element, but not those behind its hull of competing phases."]}}